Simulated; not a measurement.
{"formula": "Y6Rh5Pt", "space_group": "Cmmm", "property": "plasma frequency and Fermi velocity", "method": {"name": "r²SCAN", "program": "The DFT code and BoltzTraP2 26.3.1", "known_error": "In our tests on 28 metals, its plasma frequencies missed the measured ones by 13% in the median and were mostly too high, most of all in the magnets Fe and FeSn, at 1.7 and 2.6 times the measured."}, "notes": ["BoltzTraP2 interpolated the bands from 2620 irreducible k-points. The sums over the Fermi surface are at 300 K, without spin–orbit coupling. The plasma frequency is Drude's, unscreened. All electrons are taken to have one mean free path λ, which isn't calculated. Correlations that make electrons heavier are left out."], "structure": {"cell": {"a": 4.857, "b": 14.57, "c": 6.827}, "sites": [["Y", "4k", 0, 0, 0.2487], ["Y", "8n", 0, 0.3326, 0.2497], ["Rh", "2b", 0.5, 0, 0], ["Rh", "4i", 0, 0.1662, 0], ["Rh", "4j", 0, 0.1683, 0.5], ["Pt", "2c", 0.5, 0, 0.5]], "relaxed_in": "r²SCAN", "starting_structure": "a calculated one from the Alexandria database"}, "values": {"plasma_frequency_eV": 4.31, "rms_fermi_velocity_1e5_m_per_s": 5.62, "resistivity_times_mean_free_path_1e-16_ohm_m2": 17.2, "lowest_plasma_frequency_eV": 3.7, "highest_plasma_frequency_eV": 4.65, "resistivity_times_mean_free_path_along_best_axis_1e-16_ohm_m2": 15.7, "resistivity_times_mean_free_path_along_worst_axis_1e-16_ohm_m2": 19.1}, "ground_state": {"method": "r²SCAN", "program": "dft", "energy_above_hull_meV_per_atom": 14, "magnetic_order": "none"}, "notes_on_the_results": {"notes": ["The plasma frequency is 4.65 eV along a, 4.52 along b and 3.70 along c, with a root mean square of 4.31. On their own k-mesh, these sums have 0.45 states per eV and atom at the Fermi level.", "The resistivity times λ is 15.7 × 10⁻¹⁶ Ω m² along a, 17.1 along b and 19.1 along c, with a harmonic mean of 17.2."]}, "run_times": {"this_property": ["r²SCAN single point with band energies, 11 runs (12 atoms, 192 k-points): from 9 s (bands at 70 k-points) to 40 s (bands at 980 k-points) on 16 vCPUs (AMD EPYC), summing to 4.2 min.", "BoltzTraP2, band interpolation and Boltzmann transport, 5 runs (12 atoms, 8 bands): from 7 s (70 irreducible k-points) to 48 s (2,620 irreducible k-points) on 4 vCPUs (AMD EPYC), summing to 81 s.", "Together these used 73 vCPU-minutes."]}}